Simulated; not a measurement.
{"formula": "Hf(SO4)2·4H2O", "space_group": "Fddd", "property": "lattice thermal conductivity", "of": {"temperature_K": 600}, "method": {"name": "the phonons' Boltzmann equation by relaxation times, with three-phonon and isotope scattering, and wave-like tunnelling between branches, on forces from r²SCAN+rVV10", "program": "The DFT code and phono3py 4.13, with our own scripts for the force constants", "known_error": "In our tests near 300 K, some in PBEsol, crystals that were too anharmonic for this method or had imaginary modes came out at 0.3 to 4 times the measured value."}, "notes": ["Hydrogen's zero-point motion is large, and its effect on the force constants is left out. An element's sites are numbered in the order in which the structure lists them.", "Wavevectors q are in the reciprocal axes of the conventional cell.", "The values leave out spin–orbit coupling.", "The remaining notes are on the crystal's structure and ground state.", "The gap in r²SCAN+rVV10 is typically 20 to 30% too narrow, by our tests."], "caution": "Some of these results are doubtful; see the notes after them.", "structure": {"origin_choice": 2, "cell": {"a": 5.398, "b": 11.646, "c": 25.744}, "sites": [["Hf", "8a", 0.125, 0.125, 0.125], ["H", "32h", 0.0644, 0.2465, 0.9418], ["H", "32h", 0.1168, 0.3562, 0.2751], ["S", "16g", 0.125, 0.125, 0.4315], ["O", "32h", 0.0949, 0.3195, 0.3094], ["O", "32h", 0.0956, 0.0235, 0.8528], ["O", "32h", 0.0967, 0.3564, 0.7135]], "relaxed_in": "r²SCAN+rVV10", "starting_structure": "a measured one from the Crystallography Open Database"}, "values": {"conductivity_W_per_m_K": null}, "ground_state": {"method": "r²SCAN+rVV10", "program": "dft", "energy_above_hull_meV_per_atom": 0, "magnetic_order": "none"}, "notes_on_the_results": {"notes": ["The conductivity isn't settled, since the fitted force constants give imaginary phonons, among them one of 16i cm⁻¹ at q = (1/6, 1, 1) (in the Brillouin zone of Fddd), with 62% of its kinetic energy on O (27% on O2 and 20% on O1) and 29% on Hf, which may be the fit's error or a real instability.", "With the imaginary modes simply left out, phono3py gives 1.5 W/(m K) at 600 K, as a mean over directions, with principal values from 1.3 to 1.7. That is by relaxation times and tunnelling, and without four-phonon scattering. It may be far off, and counts as no value. In our test in DFT, five real crystals with modes of up to 110i cm⁻¹ came out at 0.3 to 1.9 times their measured conductivities.", "In its harmonic spectrum, by frozen waves, a mode at Γ or on the zone's boundary is too soft, beside the calculation's noise, to be sure of its frequency or that it's real."]}, "run_times": {"this_property": ["Drawing of randomly displaced supercells: 5 s on 4 vCPUs (AMD EPYC).", "r²SCAN+rVV10 single point, 40 runs: from 9 s (138 atoms, 2 k-points) to 42 s (230 atoms, 6 k-points) on 16 vCPUs (AMD EPYC), summing to 12 min.", "r²SCAN DFPT permittivity and Born charges with their ground state (46 atoms, 30 k-points, further k-points of its own for the field's response): 21 s on 16 vCPUs (AMD EPYC).", "phono3py, harmonic phonons, after a fit of force constants to given forces (46 atoms, 180 q-points): 6.2 min on 16 vCPUs (AMD EPYC).", "phono3py, phonon Boltzmann transport by relaxation times with three-phonon scattering, after a fit of force constants to given forces (46 atoms, 180 q-points): 14 min on 16 vCPUs (AMD EPYC).", "Together these used 8.5 vCPU-hours."]}}